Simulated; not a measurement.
{"formula": "Ca3Ga2Al3", "space_group": "P6_3/mmc", "property": "optical response and colour of a metal", "method": {"name": "r²SCAN", "program": "dft", "known_error": "In our tests on 21 metals, its reflectance near 633 nm missed the measured one by 4 percentage points in the median, but by 19 to 28 in copper, TiN and AuAl₂, and in an earlier test by 38 in VN."}, "notes": ["The spectrum is that of independent particles, without local fields or spin–orbit coupling. The free electrons' damping isn't calculated, but taken as 0.1 eV. The transitions between bands are smeared by 0.1 eV, and their lifetimes, which would smooth peaks and dips, are left out.", "A reflectance is a flat surface's at normal incidence, and the colour is that of its mirror reflection in daylight. They and ε are means over polarisations. The film is free-standing and has that mean ε, and the sunlight is AM1.5G. The sphere is far smaller than the wavelength, and a value for a range is a mean over photon energy. The dip is the lowest clear local minimum from 390 to 750 nm, and its place is only rough.", "The lowest plasmon is taken as the first energy at which ε₁ rises through zero with an ε₂ under 2, or under 5 if that zero is sharp. The strongest peak of energy loss can lie far higher. Over 8 eV ε₁ often grazes zero, so the plasmon can be many eV wide, and another zero could have counted. Its energy hasn't been tested against measurement."], "values": {"unscreened_plasma_energy_of_free_electrons_eV": 3.45, "least_unscreened_plasma_energy_over_polarisations_eV": 3.22, "polarisation_of_plasmon_and_onset": "none, as they are those of the mean ε", "lowest_plasmon_eV": 12.71, "interband_onset_eV": null, "reflectance_percent": {"450 nm": 55, "550 nm": 59, "633 nm": 54, "650 nm": 54}, "permittivity_at_633_nm": {"ε1": 0.51, "ε2": 20}, "dip_in_reflectance": {"wavelength_nm": 630, "reflectance_percent": 54}, "interband_ε2": {"0.5 eV": 44, "0.75 eV": 29, "1 eV": 35, "1.25 eV": 32, "1.5 eV": 27, "2 eV": 21, "3 eV": 12, "5 eV": 6.0}, "colour_CIELAB": {"L*": 81, "a*": -5, "b*": 2, "C*": 5}, "sunlight_absorbed_by_an_opaque_piece_percent": 42, "daylight_through_a_10_nm_film_percent": 21, "width_of_hyperbolic_range_eV": 0.0, "absorption_of_a_small_sphere_in_water_um2_per_um3": {"400 to 700 nm": 16, "700 to 1350 nm": 4.9}, "mean_interband_ε2_from_800_to_2500_nm": 33}, "structure": {"cell": {"a": 5.51, "c": 13.756}, "sites": [["Ca", "2a", 0, 0, 0], ["Ca", "4f", "1/3", "2/3", 0.1231], ["Ga", "4f", "1/3", "2/3", 0.5958], ["Al", "6h", 0.8365, 0.673, 0.25]], "relaxed_in": "r²SCAN", "starting_structure": "a guess, made by putting other elements into another crystal's structure, and relaxing or resizing it with learned potentials"}, "ground_state": {"method": "r²SCAN", "program": "dft", "energy_above_hull_meV_per_atom": 6, "magnetic_order": "none"}, "notes_on_the_results": {"notes": ["The free electrons' plasma energy is 3.45 eV (3.6 across c and 3.2 along c). The mean ε₁ first rises through zero at 0.74 eV, but with an ε₂ of 32 that is too damped to count as a plasmon. The lowest zero that is sharp, or has little loss, is the plasmon at 12.71 eV.", "The mean ε₂ of the transitions between bands is already over 1 at 0.3 eV, the lowest energy that is looked at, so no onset is given. A clear window, in which it stays under 1 just above the plasmon, is looked for only where the plasmon lies under 5 eV.", "At 633 nm, by axis, ε is 1.5 + 21i across c and −1.5 + 19i along c.", "The absorption of a small sphere of it in water has no strong, clear peak between 0.5 and 5 eV, but rises to 78 μm² per μm³ by 5 eV. The sphere's plasmon needs ε₁ near −3.5 and a small ε₂.", "From 0.51 eV to 0.78 eV, ε₁ is negative for one polarisation and positive for another, and that is the widest of several such stretches. But to count as hyperbolic it has to be larger in size than ε₂ in both, and no such range is 0.05 eV wide. Within that stretch it comes nearest at 0.71 eV, where ε is −8.5 + 32i across c and 9.6 + 35i along c."]}, "run_times": {"this_property": ["r²SCAN single point with independent-particle optics (16 atoms, 256 k-points, 198 bands, k·p interpolation between the k-points): 1.9 min on 4 vCPUs (AMD EPYC)."]}}